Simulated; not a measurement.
{"formula": "Fe3Si", "space_group": "Fm-3m", "property": "magnetocrystalline anisotropy and orbital moments", "method": {"name": "r²SCAN with spin–orbit coupling, by second variation with a local stand-in for r²SCAN's exchange–correlation kernel in the spins' response", "program": "dft", "known_error": "We haven't tested its orbital moments against measurements."}, "notes": ["Orbital moments are means over a site's atoms, within atomic spheres, in second variation, and positive where parallel to the atom's spin.", "The finest k-mesh has 1,024 points, with 38 empty bands and a smearing of 0.1 eV.", "An element's sites are numbered as they come in the structure.", "The remaining notes are on the crystal's structure and ground state.", "A real form can lie above another if it is made at high pressure or temperature. DFT can also misrank two forms, as r²SCAN puts rutile above anatase, and hcp Co above bcc.", "r²SCAN puts the magnetic metals Cr, Fe and Co too low in energy beside many of their compounds, so one that has been made can seem unstable, most of all where that element is among its competing phases.", "r²SCAN can give a metal moments that are too large, or that the real one lacks, and can choose the wrong order."], "values": {"anisotropy_constant_MJ_per_m3": null, "spin_magnetisation_T": 1.73, "orbital_moments_μB": {"spins along a": {"Fe1": 0.034, "Fe2": 0.049}}}, "measured": ["Measured: saturation magnetisation 1.24 T."], "structure": {"cell": {"a": 5.621}, "sites": [["Fe", "4a", 0, 0, 0], ["Fe", "8c", 0.25, 0.25, 0.25], ["Si", "4b", 0.5, 0.5, 0.5]], "relaxed_in": "r²SCAN", "starting_structure": "a measured one from the Crystallography Open Database"}, "ground_state": {"method": "r²SCAN", "program": "dft", "energy_above_hull_meV_per_atom": 15, "magnetic_order": "ferromagnetic"}, "notes_on_the_results": {"notes": ["Spin–orbit coupling is added to the collinear state by second variation. In r²SCAN the spin moments within atomic spheres are Fe1 2.67, Fe2 2.16, Si −0.09 μB.", "The crystal and its order are cubic, so to second order in the coupling no direction is favoured. The fourth-order constant that is left isn't calculated. In a metal it is usually some hundredths of a MJ/m³, but can be much more where an atom has a large orbital moment.", "The remaining notes are on the crystal's structure and ground state.", "The crystal lies 15 meV per atom above another structure of this formula, one from our own calculations in space group Pm-3n."]}, "run_times": {"this_property": ["r²SCAN single point with force-theorem magnetic anisotropy (4 atoms, 1,024 k-points, spin-polarised): 16 s on 4 vCPUs (AMD EPYC)."]}}